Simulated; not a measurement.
{"formula": "Li3MoCl6", "space_group": "P-31c", "property": "magnetic ground state among collinear orders", "method": {"name": "r²SCAN+U (U = 2.7 eV on Mo)", "program": "dft", "known_error": "On oxides and halides with a U in our tests, it told rightly whether a magnet has a net moment or is an antiferromagnet in 158 of 184, missed measured ordered moments by 0.3 μB on average, and gave an order to 10 of 11 that really have none. Its competing phases and elements may have used any of our builds. Put on one zero, their energies agreed within 0.13 meV per atom in nine of ten, but about one magnetic run in fifty ended in another state."}, "notes": ["The moments are spins alone, and a site's is that within a sphere whose radius is about 0.4 of its atom's shortest bond. That holds only a third to three quarters of a 4d or 5d ion's spin.", "The gap in r²SCAN+U may be too narrow, but a U on Mo or W can also open a gap in a crystal that is really a metal."], "caution": "Some of these results are doubtful; see the notes after them.", "values": {"magnetic_order": "ferromagnetic", "kind_of_order_is_decided_in_this_method": false, "net_moment_μB_per_formula_unit": 3.0, "magnetisation_T": 0.17, "site_moments_μB": {"Mo": 2.15}, "list_of_orders": [{"order": "parallel spins", "energy_meV_per_magnetic_atom": 0}, {"order": "spins opposed in 2/3 of the Mo–Mo pairs at 6.34 Å and 1/3 at 6.93 Å", "energy_meV_per_magnetic_atom": 0.0}, {"order": "spins opposed in 2/3 of the Mo–Mo pairs at 6.34 Å and half at 6.93 Å", "energy_meV_per_magnetic_atom": 0.0}, {"order": "spins opposed in 2/3 of the Mo–Mo pairs at 6.34 Å and 2/3 at 6.93 Å", "energy_meV_per_magnetic_atom": 0.1}]}, "structure": {"cell": {"a": 6.344, "c": 11.769}, "sites": [["Li", "2a", 0, 0, 0.25], ["Li", "4f", "1/3", "2/3", 0.5363], ["Mo", "2c", "1/3", "2/3", 0.25], ["Cl", "12i", 0.0259, 0.3465, 0.1257]], "relaxed_in": "r²SCAN+U (U = 2.7 eV on Mo)", "starting_structure": "a guess, made by putting other elements into another crystal's structure, and relaxing or resizing it with learned potentials"}, "ground_state": {"method": "r²SCAN+U", "program": "dft", "energy_above_hull_meV_per_atom": 10}, "notes_on_the_results": {"notes": ["By their coarse meshes of k-points, the list's energies can be several meV off.", "The lowest orders that were compared lie within 1 meV per magnetic atom of each other, so in this method the crystal would order only below about 10 K, if at all, unless other pairs of spins couple more strongly.", "The magnetic order is undecided, since the lowest states are too close to rank with confidence. One of them has opposed spins and no net moment, and the values are for another.", "This is the lowest state found from seven collinear starts. The list's distances and energies, per Mo, are from rougher runs with fewer k-points, on the structure relaxed from parallel spins. With the full k-points, and relaxed only where that promised a gain, the best other state lies within 0.1 meV per Mo of it. In the rougher runs, an opposed order at +0.2 meV per Mo has a gap in r²SCAN+U that is 0.15 eV wider than parallel spins'. The list leaves out further states, from +0.1 up."]}}